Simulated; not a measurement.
{"formula": "RbPbI3", "space_group": "Pnma", "property": "lattice thermal conductivity", "of": {"temperature_K": 300}, "method": {"name": "the phonons' Boltzmann equation with three-phonon, four-phonon and isotope scattering, and wave-like tunnelling between branches, on forces from r²SCAN+rVV10", "program": "The DFT code, phono3py 4.13 and FourPhonon 1.3, with our own scripts for the force constants", "known_error": "In our tests near 300 K, some in PBEsol, crystals that were too anharmonic for this method or had imaginary modes came out at 0.3 to 4 times the measured value."}, "notes": ["The crystal is taken as perfectly ordered, and any mixing of its elements on one kind of site, as in a solid solution, would usually lower the conductivity, and greatly if their masses differ widely.", "An element's sites are numbered in the order in which the structure lists them.", "Wavevectors q are in the reciprocal axes of the conventional cell.", "The vibrations are calculated without spin–orbit coupling, which can shift them with such heavy atoms.", "The remaining notes are on the crystal's structure and ground state.", "Without spin–orbit coupling, the gap in r²SCAN+rVV10 of a halide of Tl or Pb is typically about 10% too narrow.", "With spin–orbit coupling a gap in r²SCAN+rVV10 is usually too narrow, so it needn't be nearer the real one than the gap without."], "caution": "Some of these results are doubtful; see the notes after them.", "values": {"conductivity_W_per_m_K": null}, "structure": {"cell": {"a": 10.233, "b": 4.769, "c": 17.35}, "sites": [["Rb", "4c", 0.0866, 0.25, 0.1748], ["Pb", "4c", 0.3342, 0.25, 0.9412], ["I", "4c", 0.1917, 0.25, 0.7847], ["I", "4c", 0.3429, 0.25, 0.5104], ["I", "4c", 0.4722, 0.25, 0.1165]], "relaxed_in": "r²SCAN+rVV10", "starting_structure": "a calculated one from the Materials Project"}, "ground_state": {"method": "r²SCAN+rVV10", "program": "dft", "energy_above_hull_meV_per_atom": 0, "magnetic_order": "none"}, "notes_on_the_results": {"notes": ["The conductivity isn't settled, since in displacements as large as thermal motion's at 300 K the cubic forces are 30.4% of the harmonic ones, and we trust force constants of the lattice at rest only up to 30%. Its phonons' widths are on average 6.0% of their frequencies. The fitted force constants give no imaginary phonon.", "The solution itself came to 0.32 W/(m K), as a mean over directions. That and the figures below may be far off, and count as no values. In our tests, crystals that were too anharmonic mostly came out at 0.4 to 0.9 times their measured conductivities, but CuI at 4 times. The force constants were fitted to the forces in 70 randomly displaced supercells, with Born charges found by perturbation theory with r²SCAN.", "By direction, the solution came to 0.26 W/(m K) along a, 0.47 along b and 0.24 along c.", "The heat capacity is 0.97 MJ/(m³ K). In displacements as large as classical thermal motion's, the cubic forces are 30% of the harmonic ones. The strongest bonds set that figure, which says little of a loosely held atom. Over all the modes, most of which carry little heat, the phonons' widths are on average 6.0% of their frequencies. Four-phonon collisions make 21% of the scattering of those that carry the heat.", "Half of the heat is carried by phonons below 21 cm⁻¹, and nine tenths below 75, in a spectrum that reaches 124. Half is carried by free paths of over 4.2 nm, in modes that hold 1.8% of the heat capacity. Half is carried by phonons that are faster than 0.91 km/s, and half by those that live longer than 4.7 ps. These medians follow whichever modes still carry the heat, so more scattering can raise them. Those figures are of the mean over directions. In the worst one, half of the heat is carried by modes that hold 0.30% of the heat capacity, and the carriers' velocities have a median component that way of 0.90 km/s, and their lifetimes a median of 7.2 ps. In the best, those are 2.0%, 0.74 km/s and 4.4 ps.", "By frequency, in steps of 10 cm⁻¹ from zero, the shares of the heat are 16, 30, 20, 11, 7, 2, 2, 3, 2 and 2%, with 4% above 100. By branch, counted from the lowest at each wavevector, the first 6 carry 21, 14, 11, 8, 6 and 2%, and the other 54 together 38%.", "These are the 8 modes with the largest shares of the heat on this mesh of 315 wavevectors, each with its number of equivalent wavevectors, its frequency, speed and lifetime, and their joint share: branch 3 at q = (0, 1/15, 0), ×2, 11 cm⁻¹, 2.3 km/s, 34 ps, 4.0%; branch 3 at q = (1/7, 0, 0), ×2, 9 cm⁻¹, 1.8 km/s, 27 ps, 2.1%; branch 1 at q = (1/7, 1/15, 0), ×4, 5 cm⁻¹, 0.90 km/s, 49 ps, 1.6%; branch 5 at q = (0, 1/15, 1/3), ×4, 18 cm⁻¹, 2.0 km/s, 7.2 ps, 1.6%; branch 1 at q = (0, 1/15, 1/3), ×4, 10 cm⁻¹, 1.2 km/s, 20 ps, 1.6%; branch 1 at q = (1/7, 1/15, 1/3), ×8, 9 cm⁻¹, 1.1 km/s, 15 ps, 1.5%; branch 1 at q = (1/7, 2/15, 0), ×4, 11 cm⁻¹, 1.6 km/s, 16 ps, 1.5%; branch 4 at q = (0, 0, 1/3), ×2, 14 cm⁻¹, 2.1 km/s, 9.5 ps, 1.4%. The modes nearest Γ also stand for the longer waves that the mesh misses, so their shares, and those of the lowest frequencies, depend on the mesh. The four-phonon rates are sampled at random, so the lifetime and share of a mode that is scattered mostly that way can be far off.", "It would be 19% higher without four-phonon scattering, the same with one isotope of each element, and the same by relaxation times, which treat every collision as resisting the flow. Tunnelling between modes gives 34% of it, or 0.11 W/(m K), which is left out of the shares of the heat above. Our own correction for the longest sound waves, which phono3py's mesh samples poorly, gives 7% of the conductivity. In grains of 100 nm, whose walls scatter every phonon, it is 0.30 W/(m K), or 94% as much. That includes 0.11 W/(m K) of tunnelling, which was calculated again with the walls' scattering added to the modes' widths. Of the heat in those grains, tunnelling aside, half is carried below 24 cm⁻¹ and nine tenths below 76, and the lowest three branches carry 42%. With tunnelling, the conductivity within such a grain is 0.25 W/(m K) along a, 0.44 along b and 0.22 along c. Tunnelling isn't calculated again for the mean values without four-phonon scattering and with one isotope of each element, but is held at 0.11 W/(m K).", "By the fitted force constants, the lowest optical mode at Γ is 16 cm⁻¹, with 57% of its kinetic energy on I (33% on I1 and 15% on I2), 26% on Rb and 17% on Pb; and the lowest mode of the waves that double the cell, at q = (0, 0, 1/2), is 10 cm⁻¹, moving the atoms mostly along a, with 57% of its kinetic energy on I (20% on I2 and 19% on I1), 30% on Pb and 13% on Rb. Under 40 cm⁻¹ the fit can be off by tens of cm⁻¹, and can hide a weak instability. A mode can be low because its atoms are heavy, so these shares needn't show which atom is held most loosely.", "At 300 K its phonons are strongly damped. Heat then also shifts their frequencies, which is left out, and can change the value by a third or more.", "A separate calculation of its harmonic spectrum, by frozen waves, found no imaginary mode at its own wavevectors.", "The remaining notes are on the crystal's structure and ground state.", "The ground state's band edges weren't searched for again with spin–orbit coupling, so its gap with that may be too wide."]}, "run_times": {"this_property": ["Drawing of randomly displaced supercells: 2 s on 4 vCPUs (AMD EPYC).", "r²SCAN+rVV10 single point, 74 runs: from 9 s (60 atoms, 2 k-points) to 51 s (100 atoms, 2 k-points) on 16 vCPUs, summing to 29 min.", "r²SCAN DFPT permittivity and Born charges with their ground state (20 atoms, 20 k-points, further k-points of its own for the field's response): 63 s on 16 vCPUs (AMD EPYC).", "phono3py and FourPhonon, phonon Boltzmann transport with three-phonon scattering and randomly sampled four-phonon processes, after a fit of force constants to given forces (20 atoms, 315 three-phonon q-points): 4.7 min on 16 vCPUs (AMD EPYC).", "Together these used 9.1 vCPU-hours."]}}